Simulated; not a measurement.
{"formula": "Cs3Y2PaS6", "space_group": "C2/m", "property": "plasma frequency and Fermi velocity", "method": {"name": "r²SCAN+rVV10", "program": "The DFT code and BoltzTraP2 26.3.1", "known_error": "In our tests on 28 metals, its plasma frequencies missed the measured ones by 13% in the median and were mostly too high, most of all in the magnets Fe and FeSn, at 1.7 and 2.6 times the measured."}, "notes": ["BoltzTraP2 interpolated the bands from 4940 irreducible k-points. The sums over the Fermi surface are at 300 K, without spin–orbit coupling. The plasma frequency is Drude's, unscreened. All electrons are taken to have one mean free path λ, which isn't calculated. Correlations that make electrons heavier are left out.", "In reality an actinide's 5f bands are much changed by spin–orbit coupling and by correlation, which are left out, so these figures are only a rough guide wherever those bands reach the Fermi level.", "These are the figures of the magnetic order that is given, and can change much with that order.", "The remaining notes are on the crystal's structure and ground state.", "Few compounds of Pa have been made, so a missing competing phase is likelier than usual.", "A partly filled 5f shell has several states in r²SCAN, and a calculation can end in one that is up to 0.1 eV per atom above the lowest, with another gap and another ranking of the magnetic orders.", "r²SCAN puts the filled 5f levels of protactinium too high and the empty ones too low, which can close a gap.", "r²SCAN+rVV10 can give a metal moments that are too large, or that the real one lacks, and can choose the wrong order."], "caution": "The crystal's structure or ground state is in some doubt; see the notes after the results.", "structure": {"cell": {"a": 7.036, "b": 12.187, "c": 8.377, "beta": 106.26}, "sites": [["Cs", "2a", 0, 0, 0], ["Cs", "4g", 0, 0.3321, 0], ["Y", "4h", 0, 0.1666, 0.5], ["Pa", "2d", 0, 0.5, 0.5], ["S", "4i", 0.2291, 0, 0.6849], ["S", "8j", 0.2278, 0.3337, 0.6844]], "relaxed_in": "r²SCAN+rVV10", "starting_structure": "a calculated one from the Alexandria database"}, "values": {"plasma_frequency_eV": 1.49, "rms_fermi_velocity_1e5_m_per_s": 2.33, "resistivity_times_mean_free_path_1e-16_ohm_m2": 55.5, "lowest_plasma_frequency_eV": 1.13, "highest_plasma_frequency_eV": 1.65, "resistivity_times_mean_free_path_along_best_axis_1e-16_ohm_m2": 45.7, "resistivity_times_mean_free_path_along_worst_axis_1e-16_ohm_m2": 95.0}, "ground_state": {"method": "r²SCAN+rVV10", "program": "dft", "energy_above_hull_meV_per_atom": 23, "magnetic_order": "antiferromagnetic"}, "notes_on_the_results": {"notes": ["The plasma frequency is 1.65 eV along b, 1.64 at 2° from a and 1.13 at 2° from the normal to the ab plane, with a root mean square of 1.49. On their own k-mesh, these sums have 0.45 states per eV and atom at the Fermi level.", "The resistivity times λ is 45.7 × 10⁻¹⁶ Ω m² along b, 46.2 at 2° from a and 95.0 at 2° from the normal to the ab plane, with a harmonic mean of 55.5.", "The remaining notes are on the crystal's structure and ground state.", "The ground state's moments on protactinium are the spins alone, without the orbital moments that spin–orbit coupling brings. The real moments on protactinium, and their order, may be quite different, or they may vanish."]}, "run_times": {"this_property": ["r²SCAN+rVV10 single point with band energies, 20 runs (24 atoms, 147 k-points, spin-polarised): from 57 s (bands at 231 k-points) to 7.8 min (bands at 618 k-points) on 16 vCPUs, summing to 70 min.", "BoltzTraP2, band interpolation and Boltzmann transport, 5 runs (24 atoms, 18 bands): from 3 s (44 irreducible k-points) to 16 s (1,770 irreducible k-points) on 4 vCPUs, summing to 29 s.", "BoltzTraP2, band interpolation and Boltzmann transport (24 atoms, 18 bands, 4,940 irreducible k-points): 74 s on 32 vCPUs (Intel Xeon).", "Together these used 19 vCPU-hours."]}}